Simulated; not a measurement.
{"formula": "BaCaO2", "space_group": "Pnma", "property": "quasiparticle band gap", "method": {"name": "G₀W₀ from r²SCAN, without phonons or spin–orbit coupling, but for the values that name the coupling", "program": "dft", "known_error": "In our tests on 25 oxides such as SnO₂, CaO and LaAlO₃, G₀W₀ from r²SCAN missed 12 measured band gaps by 0.4 eV on average, either way, and lay 0.3 above 13 edges of absorption."}, "notes": ["For the gap with spin–orbit coupling, each band edge is moved as the coupling moves it in r²SCAN.", "Excitons absorb light below this gap: by some tens of meV in a covalent semiconductor, by up to several tenths of an eV in an oxide, and by 1 to 4 eV where molecular ions or separate groups, such as NO₂⁻ or VO₄³⁻, hold them.", "The DFT code gives the quasiparticle levels, and our own scripts extrapolate them in plane waves and k-points and interpolate them onto a denser mesh of k-points.", "Coordinates of k are in the reciprocal axes of the conventional cell."], "caution": "Some of these results are doubtful; see the notes after them.", "values": {"band_gap_eV": 4.86, "gap_type": "direct, or nearly so", "valence_top_at": "Γ", "conduction_bottom_at": "Γ", "least_direct_gap_eV": 4.86, "numerical_error_eV": 0.11, "quasiparticle_weight_at_valence_top": 0.76, "quasiparticle_weight_at_conduction_bottom": 0.84, "gap_between_the_same_states_in_r²SCAN_eV": 3.3, "gap_between_the_same_states_with_bare_exchange_eV": 12.4, "band_gap_with_spin_orbit_eV": 4.86, "least_direct_gap_with_spin_orbit_eV": 4.86}, "structure": {"cell": {"a": 6.256, "b": 3.713, "c": 12.127}, "sites": [["Ba", "4c", 0.0896, 0.25, 0.1421], ["Ca", "4c", 0.413, 0.25, 0.8926], ["O", "4c", 0.1561, 0.25, 0.752], ["O", "4c", 0.2158, 0.25, 0.4817]], "relaxed_in": "r²SCAN", "starting_structure": "a calculated one from the Materials Project"}, "ground_state": {"method": "r²SCAN", "program": "dft", "energy_above_hull_meV_per_atom": 59, "band_gap_eV": 3.3, "magnetic_order": "none"}, "notes_on_the_results": {"notes": ["Other k-points, in another valley or along a flat band, lie so near an edge in energy that whether the gap is direct is too close to tell. Taken at face value, the valence band is 0.04 eV lower at the zone-boundary point k = (0, 0, 0.5) than at Γ.", "On 20 k-points, with the screening and the empty bands cut off at 100 eV, G₀W₀'s gap is an unconverged 4.28 eV. Extrapolating the mesh, from 8 and 20 points, changes that by 0.00 eV. Extrapolating the basis, by runs with harder PAW files and cutoffs of up to 260 eV on a coarser mesh, and by a remainder that is fitted to higher cutoffs in small cells, changes it by +0.58 eV. The numerical error is about ±0.11 eV, mostly from the basis.", "Spin–orbit coupling changes r²SCAN's gap by under 0.02 eV."]}, "run_times": {"this_property": ["G₀W₀@r²SCAN quasiparticle energies with their ground state, 4 runs (16 atoms): from 28 s (4 k-points, 704 bands, 100 eV screening cutoff) to 95 s (4 k-points, 1,420 bands, 165 eV screening cutoff) on 4 vCPUs (Intel Xeon), summing to 3.6 min.", "G₀W₀@r²SCAN quasiparticle energies with their ground state, 2 runs (16 atoms): 33 s (20 k-points, 704 bands, 100 eV screening cutoff) and 1.8 min (4 k-points, 2,746 bands, 260 eV screening cutoff) on 16 vCPUs (Intel Xeon).", "r²SCAN single point with band energies (16 atoms, 30 k-points, bands at 9 k-points): 6 s on 4 vCPUs (AMD EPYC).", "r²SCAN+SOC single point with band energies (16 atoms, 30 k-points, with a search for the band edges over many further k-points): 30 s on 16 vCPUs (Intel Xeon).", "Together these used 61 vCPU-minutes."]}}